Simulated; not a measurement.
{"film": "amorphous Ga–Zn oxide (Ga:Zn = 1:2)", "defect": "one H in an oxygen vacancy", "method": "Plane-wave PAW DFT in VASP 6.6.1, with the potentials In_d, Ga_d_GW, Zn, O and H, at 450 eV, in a periodic amorphous cell of about 72 metal atoms, made self-consistent at the one k-point (¼, ¼, ¼). Each run begins with a rough one in PBEsol, which in a charged cell gives a BRMIX warning, as it starts from neutral atoms. Every run is a single point at a structure that r²SCAN relaxed in our DFT code, in a cell that a learned potential had quenched. A defect's structure is a minimum from a search about one site. It needn't be the lowest there, nor its charge the stable one. The cell has one defect for about 100 O, and a uniform background cancels any charge. Its O are matched to the perfect film's by the least movement, which also names any vacant site, and a distance from the defect is from the nearest of that site and its H. r²SCAN and LAK are meta-GGAs, and HSE06 is a screened hybrid. A shift is a core electron's binding energy, as XPS sees it, less its element's mean in the perfect cell. An initial-state shift has no hole, and is that of the depth of r²SCAN's 1s level, for the metals too. A shift with the hole comes from the cost in total energy of taking an electron from one atom's O 1s, In 3d, Ga 2p or Zn 2p shell and out of the cell, while the valence electrons relax, without spin, and the atoms and the other core electrons are held. That cost less the 1s level's depth is set against its mean over eight O, or two atoms of that metal, drawn at random from the perfect cell, and the difference is added to the initial-state shift. A defect's cell is aligned with the perfect one on the levels of the half of the atoms that lie furthest from the defect. The atoms described are any hydroxyl's O, the nearest metal to any H on metal and, where electrons are trapped, the nearby metal or pair of metals whose spheres gain most s electrons in r²SCAN. Beside an H, those must also match the metals that hold the electrons in our DFT code. If that leaves no O or no metal, the most changed one is added, which is that within 4 Å whose 1s level the defect moves most, up or down. In, Ga and Zn count as bonded to O within 2.65, 2.35 and 2.5 Å, and to H within 2.45, 2.2 and 2.25, and H to O within 1.3.", "film's_making": "The film is modelled by 7 cubic, periodic and stoichiometric cells of 156 atoms, with no surface and no hydrogen of their own. A learned potential cooled each from a melt, at 30 K/ps from 1,900 to 700 K, at no pressure. Most compositions were cooled more slowly, but those like this one then tend to crystallise. 1 more of this film's cells was dropped for beginning to crystallise. r²SCAN relaxed the cells to zero pressure, though a cube keeps a shear stress of about 1 GPa, and aged them: it put a vacancy (neutral, and +2) or a proton at each O, or a hydride beside each metal atom, relaxed, undid that and relaxed again, and kept any form that was over 0.04 eV lower with no O–O or metal–metal bond. A wider search can still find lower ones. A sputtered or ALD film isn't made so, and its structure may differ.", "known_errors": "An initial-state shift can have the wrong sign beside a defect: in our first 450 or so defects, r²SCAN's hole added 0.4 to 1.0 eV at a hydroxyl, and took 0.3 to 1.0 eV from a metal with trapped electrons, 0.2 ± 0.1 from a hydride's metal and 0.1 ± 0.2 from an O beside a vacancy. Beside a charged defect that was alone, with no free carriers, the shifts would be roughly 0.2 eV higher for each positive charge and lower for each negative one, which can be 100% of them, and that isn't added. The few drawn atoms leave the zero of the shifts with a hole unsure by about 0.04 eV, or 8% of a shift of 0.5 eV. In five defects' cells, a cutoff of 600 eV or four k-points moved r²SCAN's shifts by at most 0.01 eV, or 2% of their mean size. Between gases, such shifts were within about 5% of those of PySCF with all electrons, though each metal had only two or three gases. No larger cell was tried, and no second code has repeated a film.", "lab_check": "Against hydroxyls' measured O 1s shifts in eight crystalline hydroxides and oxyhydroxides, r²SCAN's were 14% (0.16 eV) off on average, mostly too small, which passes our bar of 25%. LAK's and HSE06's were 12% off. In amorphous InGaZnO₄, ZnGa₂O₄ and ZnAl₂O₄, seven separations of O 1s from a metal's line, less the same in that metal's own oxide, were 92% (0.23 eV) off in r²SCAN, which misses that bar, though the sources themselves scatter by 0.1 to 0.3 eV. The shifts of metal–metal bonds in GaSe and InSe had the right sign and were 33% too small, but are too few for a test. No shift at a vacancy or a hydride was checked.", "series": "XPS shifts: single H atoms in oxygen vacancies in amorphous Ga–Zn oxide (Ga:Zn = 1:2)", "cell": {"name": "cell 5, site 138", "atoms_with_no_defect": "Ga24 Zn48 O84", "side_Å": 12.67, "film's_density_g/cm³": 5.14}, "charge": "−1", "hydrogen_is": "H on metal", "metals_about_the_vacant_site_in_the_perfect_film": "GaZn3", "atoms_within_4_Å_of_the_defect_or_described_below,_by_their_numbers_in_this_cell,_xyz_in_Å": "the vacant site: -0.40 2.36 0.26; H 155: 0.00 0.00 0.00; Zn 66: -0.22 0.21 1.50; Zn 27: 1.01 2.64 -0.50; Ga 2: -1.87 2.89 -0.58; Zn 30: -0.24 3.96 1.40; O 152: -0.38 -2.57 -0.84; O 122: -1.99 4.68 0.69; O 101: -0.37 2.95 3.11; O 150: 1.17 1.72 -2.18; O 115: 1.38 0.48 2.64; O 112: -2.15 1.29 -2.01; Zn 36: -0.54 0.92 -2.88; Ga 9: 0.65 -2.02 -2.25; O 74: -3.52 2.22 0.16; O 75: 1.61 4.59 -0.61; O 130: -1.68 0.27 2.69; O 145: 2.80 2.01 0.32; O 85: 2.35 -1.43 -1.87; O 141: -2.36 4.10 -1.96; Zn 41: -3.42 0.43 -0.80; O 121: 0.21 -0.70 -3.50; Ga 7: -2.24 -2.73 -0.70; Zn 29: 2.31 0.26 -2.75; O 86: -3.36 -1.36 -0.22; Ga 0: 2.98 1.13 1.88; O 93: 1.09 5.28 2.06; Zn 48: -2.12 1.89 3.56; Zn 45: 1.18 1.99 3.85", "about_this_form": ["Its H is bonded as at charge +1, and metals nearby trap the two further electrons. Except in Ga-rich films with no In, such forms nearly always lie over their site's form at +1 in HSE06, even with the Fermi level at the conduction edge."], "atoms": [{"line": "O 1s of atom 75", "is": "the most changed O within 4 Å", "neighbours_(and_how_many_O_each_metal_has)": "Ga at 1.88 Å (4 O), Ga at 1.88 Å (4 O), Zn at 2.04 Å (3 O)", "from_the_defect_Å": 3.13, "in_the_perfect_film": "Ga at 1.89 Å (4 O), Ga at 1.90 Å (4 O), Zn at 1.97 Å (4 O)", "moved_from_there_Å": 0.22, "initial-state_shift_in_r²SCAN_eV": -0.09, "of_which_the_change_from_the_perfect_film_eV": -0.27, "shift_with_the_hole_eV": {"r²SCAN": -0.28, "LAK": -0.28, "HSE06": -0.29}}, {"line": "Zn 2p of atom 66", "is": "the nearest metal to an H on metal", "neighbours": "O at 1.88 and 1.98 Å; H at 1.53 Å; nearest metal Zn at 3.15 Å", "from_the_defect_Å": 1.53, "in_the_perfect_film": "O at 1.88, 1.94, 1.96 and 2.26 Å; nearest metal Zn at 2.85 Å", "moved_from_there_Å": 0.9, "initial-state_shift_in_r²SCAN_eV": 0.46, "of_which_the_change_from_the_perfect_film_eV": 0.22, "shift_with_the_hole_eV": {"r²SCAN": 0.17, "LAK": 0.16, "HSE06": 0.1}}, {"line": "Ga 2p of atom 2", "is": "a metal with a share of the trapped electrons", "neighbours": "O at 1.90, 1.93, 2.16 and 2.19 Å; nearest metal Zn at 2.78 Å", "from_the_defect_Å": 1.78, "in_the_perfect_film": "O at 1.87, 1.87, 1.90, 2.06 and 2.15 Å; nearest metal Zn at 2.86 Å", "moved_from_there_Å": 0.18, "s_electrons_gained_in_r²SCAN": 0.09, "initial-state_shift_in_r²SCAN_eV": 0.43, "of_which_the_change_from_the_perfect_film_eV": -0.01, "shift_with_the_hole_eV": {"r²SCAN": -0.24, "LAK": -0.18, "HSE06": -0.24}}], "other_atoms_within_4_Å": {"columns": "the atom (and its neighbours), its distance from the defect in Å, its initial-state shift in r²SCAN, and the change in that from the perfect film, in eV", "rows": ["Zn 27 (3 O, was 4 O) 1.63 0.54 0.68", "Zn 30 (3 O, was 4 O) 1.96 0.63 0.30", "O 152 (Ga2Zn) 2.73 0.03 -0.10", "O 122 (GaZn3) 2.84 0.27 -0.24", "O 101 (Zn4, was Zn5) 2.90 0.18 -0.07", "O 150 (Zn4) 2.98 -0.15 -0.09", "O 115 (GaZn3) 3.01 -0.01 -0.20", "O 112 (GaZn3) 3.06 -0.04 -0.23", "Zn 36 (4 O) 3.07 -0.35 -0.16", "Ga 9 (4 O) 3.09 -0.19 0.02", "O 74 (GaZn3) 3.12 0.14 -0.12", "O 130 (Zn3) 3.18 -0.43 -0.17", "O 145 (GaZn2) 3.22 0.21 -0.16", "O 85 (GaZn2) 3.33 -0.07 -0.04", "O 141 (GaZn3) 3.43 -0.04 -0.14", "Zn 41 (4 O) 3.54 0.13 -0.13", "O 121 (GaZn3) 3.58 -0.23 -0.05", "Ga 7 (4 O) 3.60 0.25 0.02", "Zn 29 (4 O) 3.60 -0.06 -0.03", "O 86 (Ga2Zn) 3.63 0.69 -0.03", "Ga 0 (4 O) 3.70 0.02 -0.09", "O 93 (Ga2Zn) 3.74 0.00 -0.11", "Zn 48 (4 O) 3.74 0.18 -0.26", "Zn 45 (4 O) 3.93 0.32 -0.18"]}, "initial-state_shifts_in_r²SCAN_of_the_cell's_83_O": {"mean_change_from_the_perfect_film_of_the_15_within_4_Å_eV": -0.13, "greatest_eV": {"here": 0.75, "at_the_same_sites_in_the_perfect_film": 0.82}, "number_over_+0.8_eV": {"here": 0, "at_the_same_sites_in_the_perfect_film": 1}}, "rough_addition_to_the_shifts_beside_the_defect_if_it_were_alone,_with_no_background_or_free_carriers,_as_a_point_charge_in_the_film's_calculated_static_permittivity_eV": -0.25, "mean_seconds_for_one_hole_on_16_vCPUs,_with_the_last_two_starting_from_r²SCAN's_orbitals": {"the start in PBEsol": 232, "r²SCAN": 298, "LAK": 301, "HSE06": 2220}, "run_times": ["r²SCAN ground state, with core levels and field gradients, in VASP, 2 runs (156 atoms): 497 to 606 s each on 16 vCPUs (AMD EPYC).", "single points with a core hole in r²SCAN, then LAK, then HSE06, in VASP, 3 runs (156 atoms): 2,978 to 3,165 s each on 16 vCPUs (AMD EPYC, Intel Xeon).", "LAK ground state, with core levels and field gradients, in VASP (156 atoms): 555 s on 16 vCPUs (Intel Xeon).", "HSE06 ground state, with core levels and field gradients, in VASP (156 atoms): 2,523 s on 16 vCPUs (AMD EPYC)."]}